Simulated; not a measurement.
{"formula": "CoBr2·2H2O", "space_group": "C2/m", "property": "relaxed structure and formation energy", "method": {"name": "r²SCAN+U+rVV10 (U = 2.3 eV on Co)", "program": "dft", "known_error": "On molecular and organic crystals with hydrogen in our tests, none with a Hubbard U, it put 14 formation energies 0.1 eV per atom below their measured enthalpies, and made volumes 5% too small, on average. Its competing phases and elements may have used any of our builds. Put on one zero, their energies agreed within 0.13 meV per atom in nine of ten, but about one magnetic run in fifty ended in another state."}, "notes": ["The hull is built from a list of measured and predicted phases of these elements, in the same method. Most of those were relaxed by a learned potential and then loosely by DFT, which in a few left the potential's cell as it was.", "The energies of the metals with a U, and of O₂, F₂ and Cl₂, each have a shift that is fitted to measured formation enthalpies.", "The formation energy leaves out zero-point energy, which matters with so much hydrogen.", "Our list of phases has no other structure of this formula, so none was compared.", "Its gap is called direct or indirect in the zone of the magnetic cell, which is twice as large as the crystal's primitive cell and folds its bands.", "In our tests on oxides, the gap in r²SCAN with a U missed measured ones by 0.5 eV on average, and was about as often too wide as too narrow.", "r²SCAN+U+rVV10 can choose the wrong magnetic order, or give one to a crystal that really has none."], "caution": "Some of these results are doubtful; see the notes after them.", "structure": {"cell": {"a": 7.631, "b": 8.68, "c": 3.707, "beta": 97.96}, "sites": [["Co", "2a", 0, 0, 0], ["O", "4g", 0, 0.2327, 0], ["H", "8j", 0.0865, 0.2986, 0.1436], ["Br", "4i", 0.245, 0, 0.5651]], "relaxed_in": "r²SCAN+U+rVV10 (U = 2.3 eV on Co)", "before_relaxation": {"source": "a calculated one from the Materials Project", "space_group": "C2/m", "cell": {"a": 7.973, "b": 8.748, "c": 3.811, "beta": 101.28}, "sites": [["Co", "2a", 0, 0, 0], ["O", "4g", 0, 0.2321, 0], ["H", "8j", 0.0873, 0.2983, 0.1444], ["Br", "4i", 0.2372, 0, 0.5913]]}}, "values": {"formation_energy_eV_per_atom": -0.964, "energy_above_hull_meV_per_atom": 2, "band_gap_eV": 2.89, "gap_is_direct": false, "least_direct_gap_eV": 2.94, "density_g_per_cm3": 3.48, "volume_Å3_per_atom": 13.51, "magnetic_order": "antiferromagnetic", "kind_of_order_is_decided_in_this_method": true, "net_moment_μB_per_formula_unit": 0.0, "dimensions_of_bonding": 1, "is_polar": false, "nearest_neighbours_Å": {"O–H": 0.97, "Co–O": 2.02, "H–Br": 2.34}, "neighbours": {"Co": "2 O at 2.02 Å (180° apart) and 4 Br (2 at 2.61 and 2 at 2.63 Å) [CoO₂Br₄ octahedron]", "O": "2 H at 0.97 Å (108° apart) and 1 Co at 2.02 Å", "H": "1 O at 0.97 Å, facing 1 Br at 2.34 Å (O–H···Br 168°)", "Br": "2 H at 2.34 Å (bonded to other atoms) and 2 Co at 2.61 and 2.63 Å (Co–Br–Co 90°)"}, "shortest_distances_of_other_pairs_Å": {"Co–Co": 3.71}, "lowest_mixture_of_other_formulas": [{"formula": "CoBr2·6H2O", "space_group": "C2/m", "share_of_atoms": 0.778, "formation_energy_eV_per_atom": -1.048, "structure_is_from": "the Materials Project"}, {"formula": "CoBr2", "space_group": "P-3m1", "share_of_atoms": 0.222, "formation_energy_eV_per_atom": -0.679, "structure_is_from": "the Materials Project"}], "energy_above_that_mixture_meV_per_atom": 2}, "measured": ["Measured: density 3.388 g/cm³ (single crystal, 298 K, X-ray density, X-ray Weissenberg)."], "notes_on_the_results": {"notes": ["DFT reaches this structure both by itself and after a learned potential has taken the relaxation's first steps. No distortion of lower symmetry was looked for, except any that an order of spins or orbitals brings, so the crystal may be unstable against one.", "Through its 2 O and 4 Br, Co shares edges with 2 Co.", "The strongest bonds, judged by their lengths, form chains, and the shortest contact between those is H–Br at 2.34 Å. Between atoms other than H it is O–Br at 3.30 Å.", "The formation energy is relative to Co's fitted energy, O₂'s fitted energy, H₂ molecules and solid Br₂.", "Occupations of the d shells' natural orbitals, out of 1 for each spin, with U = 2.3 eV on Co: Co, majority 1.00 × 4, 0.99 and minority 0.99 × 2, 0.14, 0.12, 0.04.", "The electrons with a U may settle in several states, and this is the lowest that a search found in this cell."]}, "run_times": {"relaxation_and_ground_state": ["r²SCAN+U+rVV10 single point, 15 runs: from 6 s (9 atoms, 80 k-points, light settings) to 17 s (9 atoms, 80 k-points, spin-polarised) on 4 vCPUs (AMD EPYC), summing to 2.8 min.", "r²SCAN+U+rVV10 single point, 7 runs (spin-polarised, light settings): from 5 s (18 atoms, 40 k-points) to 9 s (36 atoms, 32 k-points) on 16 vCPUs (AMD EPYC), summing to 52 s.", "r²SCAN+U+rVV10 search for the lowest filling of the orbitals, 4 runs (spin-polarised, light settings): from 16 s (18 atoms, 12 k-points) to 1.8 min (9 atoms, 24 k-points) on 4 vCPUs (AMD EPYC), summing to 3.7 min.", "r²SCAN+U+rVV10 relaxation, 7 runs (spin-polarised): from 6 s (9 atoms, 54 k-points, 2 steps) to 16 s (18 atoms, 168 k-points, 2 steps) on 16 vCPUs, summing to 74 s.", "r²SCAN+U+rVV10 single point with band energies, 2 runs (18 atoms, 168 k-points, spin-polarised): 10 s (bands at 25 k-points) and 18 s (bands at 109 k-points) on 16 vCPUs (AMD EPYC).", "Together these used 67 vCPU-minutes."]}}